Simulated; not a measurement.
{"material": "amorphous Sb₆₀Ge₆Se₃₄", "family": "selector and phase-change alloys", "design": {"base": "Sb", "second": "Se", "second_percent": 34, "third": "Ge", "third_percent": 6, "fourth": null, "fourth_percent": 0}, "nominal_atomic_percent": {"Ge": 6.0, "Sb": 60.0, "Se": 34.0}, "method": "One cell of this glass, which learned potentials quenched from the melt and DFT then relaxed. One cell's values scatter about the glass's. The melts were cooled under a load, which was chosen to bring six trial glasses near their measured densities. So fast a quench leaves more disorder than a real glass has, and the composition may really crystallise or unmix. VASP then calculated the cells in r²SCAN+rVV10 at one k-point, without spin. A cell counts as relaxed if no force is over 0.15 eV/Å. A learned potential proposes how the ions follow a strain or a field, and directions in which it slides are pinned. That can leave one cell's modulus a fifth too high. The moduli are Voigt's averages, an upper bound. Neighbours are counted within 0.4 Å of the sum of their covalent radii but not across four-membered rings, and their means are over the atoms. The mean bond length averages each kind of bond's median. The formation energy is from the elements' crystals and molecules, whose runs had their own cutoff and k-meshes, with no correction. The electrons' responses are plain r²SCAN's. The spectrum is of independent electrons on a finer mesh, with the empty bands raised by HSE06's shift. Tauc's line is fitted where α is 100,000 to 400,000 per cm. The index is at 1550 nm, from that spectrum alone. The index leaves out the defects' absorption, below the Tauc gap or under 0.25 eV in r²SCAN. A nearly gapless cell's index can be a fifth from the others'.", "check_against_measurements": {"summary": "Against measurements on chalcogenide films and glasses, this method's mean error, and its root-mean-square error in a change, were: density 3% low and 4% (32 cases, and 1 with no value); Young's modulus 14% low and 20% (32 cases); index 7% high and 11% (18 cases); dielectric constant κ 4% high and 24% (8 cases, and 2 with no value); Tauc gap 22% low and 29% (27 cases). Over amorphous materials of all sorts, they were 1% high and 2% for 50 bond lengths, and 1% high and 13% for 53 coordination numbers. Between like materials the Tauc gap did no better than predicting no change. There were too few cases to judge dielectric constant κ. No formation energy or thermal conductivity was compared.", "properties": {"density": {"bar": "met", "least_change_taken_as_resolved": "10%"}, "Young's modulus": {"bar": "missed, with an error in a change of 20%, against a bar of 13% and 44% for predicting no change", "least_change_taken_as_resolved": "22%"}, "refractive index": {"bar": "missed, with an error in a change of 11%, against a bar of 3.5% and 22% for predicting no change", "least_change_taken_as_resolved": "13%"}, "mean bond length": {"bar": "missed, with an error in a change of 2.7% among films, against a bar of 2% and 22% for predicting no change", "least_change_taken_as_resolved": "4%"}, "mean coordination number": {"bar": "missed, with an error in a change of 13% (15% among films), against a bar of 10% and 69% for predicting no change", "least_change_taken_as_resolved": "17%"}}, "failed": {"Tauc gap, between like materials": "an error in a change of 29%, against a bar of 9% and 24% for predicting no change"}}, "atoms_in_the_cell": {"Ge": 6, "Sb": 60, "Se": 34}, "density_g_per_cm3": 5.668, "youngs_modulus_gpa": 25.287, "mean_coordination": 2.8, "mean_bond_length_angstrom": 2.742, "formation_energy_ev_per_atom": -0.019, "bulk_modulus_gpa": 21.694, "shear_modulus_gpa": 9.683, "failures": [], "structure_from_the_learned_potential": {"cubic_cell_side_angstrom": 14.36, "positions_angstrom": {"Ge": [[11.534, 0.264, 13.372], [9.12, 9.678, 11.033], [2.838, 1.451, 11.565], [11.591, 3.875, 13.209], [3.989, 11.792, 2.842], [11.468, 4.932, 10.351]], "Sb": [[3.228, 0.79, 2.088], [6.628, 7.422, 12.968], [11.945, 6.207, 0.026], [12.289, 6.501, 6.875], [9.254, 8.666, 7.132], [7.277, 0.85, 6.594], [12.239, 9.168, 4.311], [12.845, 2.88, 7.808], [7.396, 3.596, 5.728], [7.708, 1.426, 13.73], [5.876, 10.016, 9.391], [1.258, 1.367, 5.678], [5.009, 0.143, 10.812], [13.254, 10.081, 12.633], [9.034, 7.663, 0.265], [7.011, 5.621, 2.477], [10.561, 11.815, 10.265], [3.043, 12.342, 12.445], [1.095, 0.639, 8.49], [6.321, 13.179, 2.972], [12.812, 7.143, 11.75], [14.272, 5.388, 3.522], [5.477, 8.206, 1.124], [6.405, 2.677, 10.517], [11.287, 0.065, 7.546], [3.363, 2.718, 13.82], [13.948, 11.55, 3.578], [9.819, 13.193, 2.882], [8.32, 1.741, 2.179], [2.166, 3.119, 9.556], [10.39, 4.509, 7.866], [4.106, 0.523, 4.91], [1.436, 9.444, 9.293], [10.16, 3.581, 4.832], [4.962, 10.488, 5.935], [1.369, 9.289, 1.463], [0.222, 5.404, 0.667], [12.916, 10.658, 7.13], [3.052, 7.265, 12.335], [5.978, 3.01, 3.313], [7.108, 11.782, 0.507], [13.344, 3.069, 11.331], [10.207, 11.642, 7.452], [2.732, 4.584, 3.505], [2.877, 6.852, 0.806], [1.944, 6.815, 6.505], [9.586, 4.369, 2.053], [8.04, 9.384, 2.477], [5.526, 5.716, 7.574], [8.938, 1.286, 8.946], [9.146, 7.274, 9.637], [3.846, 14.049, 8.195], [8.635, 7.203, 4.433], [4.74, 2.831, 8.22], [0.53, 2.648, 14.332], [4.439, 4.62, 11.967], [8.074, 13.273, 10.443], [12.631, 13.842, 2.47], [9.814, 0.666, 5.194], [3.411, 11.473, 9.701]], "Se": [[10.195, 9.557, 13.19], [13.648, 12.938, 5.763], [3.136, 12.487, 5.102], [3.976, 9.525, 3.667], [6.909, 10.393, 11.784], [12.935, 13.005, 14.347], [13.225, 9.138, 0.706], [6.29, 4.922, 13.806], [13.195, 2.581, 5.273], [1.56, 10.103, 12.881], [11.945, 8.37, 8.634], [7.121, 11.598, 4.87], [1.201, 14.064, 11.83], [10.407, 10.556, 2.754], [1.825, 9.503, 6.721], [11.468, 2.118, 0.502], [0.417, 7.987, 3.722], [3.998, 6.541, 4.78], [14.06, 11.412, 9.393], [2.527, 3.657, 5.956], [0.958, 1.973, 2.548], [12.041, 0.789, 11.125], [2.199, 12.806, 1.579], [6.658, 8.251, 6.319], [0.824, 5.997, 11.645], [9.334, 13.715, 13.382], [6.94, 12.142, 8.309], [11.069, 6.87, 3.245], [3.36, 6.712, 8.69], [14.109, 5.261, 8.264], [6.741, 6.126, 9.882], [5.781, 14.078, 14.091], [9.657, 4.252, 11.891], [4.766, 10.613, 0.312]]}}, "structure_relaxed_by_dft": {"cubic_cell_side_angstrom": 14.51, "positions_angstrom": {"Ge": [[11.551, 0.256, 13.588], [9.194, 9.881, 11.315], [2.89, 1.467, 11.633], [11.889, 3.836, 13.283], [4.061, 11.74, 2.612], [11.636, 4.849, 10.529]], "Sb": [[3.11, 0.627, 1.9], [6.684, 7.599, 13.067], [12.274, 6.317, 14.134], [12.503, 6.947, 7.343], [9.447, 8.854, 7.382], [7.499, 0.888, 6.479], [12.211, 9.312, 4.297], [12.947, 2.898, 7.752], [7.552, 3.691, 5.804], [7.756, 1.443, 13.837], [5.93, 10.242, 9.474], [1.163, 1.221, 5.615], [5.044, 0.119, 10.905], [13.647, 10.049, 12.734], [9.177, 7.719, 0.18], [7.102, 5.744, 2.566], [10.644, 11.967, 10.47], [2.952, 12.594, 12.778], [1.144, 0.556, 8.486], [6.313, 13.417, 3.01], [13.473, 6.887, 11.432], [14.404, 5.537, 3.688], [5.636, 8.275, 1.191], [6.43, 2.699, 10.565], [11.39, 0.395, 7.643], [3.602, 2.716, 13.917], [14.066, 11.466, 3.509], [10.086, 13.257, 3.078], [8.311, 1.819, 2.154], [2.238, 3.061, 9.489], [10.687, 4.708, 7.991], [4.095, 0.255, 4.692], [1.378, 9.642, 9.381], [10.275, 3.925, 4.717], [4.754, 10.713, 5.889], [1.44, 9.248, 1.523], [0.215, 5.482, 0.844], [12.926, 10.846, 7.238], [2.866, 6.974, 12.424], [6.072, 3.178, 3.394], [7.074, 11.982, 0.492], [13.345, 2.808, 11.265], [10.193, 11.774, 7.67], [2.716, 4.522, 3.649], [2.822, 6.75, 0.801], [1.967, 6.814, 6.721], [9.604, 4.395, 1.901], [8.103, 9.417, 2.327], [5.628, 5.77, 7.692], [8.947, 1.326, 8.948], [9.291, 7.519, 9.922], [3.872, 14.038, 8.307], [8.678, 7.441, 4.413], [4.862, 2.882, 8.17], [0.73, 2.862, 14.387], [4.687, 4.633, 12.097], [8.189, 13.49, 10.562], [12.852, 13.761, 2.34], [10.09, 0.934, 5.129], [3.421, 11.631, 9.958]], "Se": [[10.275, 9.775, 13.473], [13.537, 12.913, 5.666], [2.937, 12.471, 4.916], [4.109, 9.477, 3.673], [6.917, 10.6, 11.895], [12.854, 12.925, 14.343], [13.487, 9.177, 0.677], [6.46, 5.082, 13.918], [13.342, 2.577, 5.202], [1.733, 10.203, 12.93], [11.982, 8.581, 9.355], [6.913, 11.857, 4.979], [1.146, 14.342, 12.103], [10.137, 10.985, 4.352], [1.651, 9.47, 6.805], [11.731, 2.158, 0.522], [0.523, 8.084, 3.776], [4.097, 6.362, 4.844], [14.275, 11.713, 9.312], [2.458, 3.466, 6.035], [0.875, 1.873, 2.374], [11.679, 0.806, 11.269], [2.11, 12.776, 1.397], [7.012, 8.519, 6.414], [1.038, 5.158, 12.042], [9.342, 13.854, 13.792], [7.014, 12.426, 8.462], [11.208, 7.397, 2.803], [3.521, 6.894, 8.818], [14.491, 5.846, 8.556], [6.93, 6.063, 9.973], [5.768, 14.274, 14.256], [9.832, 4.301, 12.098], [4.806, 10.682, 0.309]]}}, "run_times": ["melt and quench on a learned NEP in LAMMPS, and an anneal on PET-MAD-S 1.6, 6 runs (100 atoms): 866 to 1,388 s each on 4 vCPUs (AMD EPYC).", "r²SCAN+rVV10 relaxation in VASP, 6 runs (100 atoms): 549 to 1,542 s each on 16 vCPUs (AMD EPYC, Intel Xeon).", "r²SCAN response to a field in VASP, with no result, 3 runs: 92 to 135 s each on 16 vCPUs (AMD EPYC).", "r²SCAN+rVV10 elastic constants in VASP, 6 runs (100 atoms): 583 to 1,783 s each on 16 vCPUs (AMD EPYC, Intel Xeon).", "HSE06 levels in VASP, 4 runs (100 atoms): 194 to 307 s each on 16 vCPUs (AMD EPYC, Intel Xeon).", "r²SCAN optical spectrum in VASP, 4 runs (100 atoms): 519 to 886 s each on 16 vCPUs (AMD EPYC, Intel Xeon).", "r²SCAN response to a field in VASP (100 atoms): 6,677 s on 16 vCPUs (AMD EPYC)."]}